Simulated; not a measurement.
{"formula": "HfTa(PO4)3", "space_group": "R3c", "property": "piezoelectric response", "method": {"name": "r²SCAN, from the Berry phases and stresses of strained cells, the Born charges and the vibrations at Γ, at 0 K", "program": "dft", "known_error": "In our tests of r²SCAN on three crystals like wurtzite, d₃₃ was 2 to 20% from the measured one, and a soft crystal's coefficients, or those whose electrons' and atoms' parts largely cancel, can be much further off."}, "notes": ["The coefficients are the independent ones of one domain, in Voigt's notation, with x along a and y in the plane of a and b. e is for a held strain, and d for a free crystal. Both change sign in the inverted crystal.", "The values leave out spin–orbit coupling.", "The remaining notes are on the crystal's structure and ground state.", "In a wide-gap oxide of Ti, V, Nb, Ta, Mo or W, the gap in r²SCAN is typically 0 to 15% below the measured edge of absorption, by our tests."], "caution": "Some of these results are doubtful; see the notes after them.", "values": {"largest_longitudinal_e_C_per_m2": 0.05, "largest_longitudinal_d_pC_per_N": 1.8, "largest_shear_d_pC_per_N": 2.1, "size_of_hydrostatic_d_pC_per_N": 0.4, "largest_longitudinal_g_mV_m_per_N": 22.7, "largest_thickness_coupling_k2_percent": 0.0, "largest_shear_thickness_coupling_k2_percent": 0.1, "largest_clamped_film_e31f_C_per_m2": 0.1, "largest_harvesting_figure_GPa": 0.13, "e_C_per_m2": {"e15": -0.01, "e22": 0.05, "e31": 0.07, "e33": -0.02}, "d_pC_per_N": null, "elastic_constants_GPa": {"C11": 223, "C12": 112, "C13": 92.2, "C33": 81.9, "C44": 58.3, "C14": -15.0}}, "structure": {"cell": {"a": 8.774, "c": 22.51}, "sites": [["Hf", "6a", 0, 0, -0.0016], ["Ta", "6a", 0, 0, 0.215], ["P", "18b", 0.0564, 0.3805, 0.2745], ["O", "18b", 0.0225, 0.1966, 0.5534], ["O", "18b", 0.0445, 0.1999, 0.2649], ["O", "18b", 0.1447, 0.4601, 0.618], ["O", "18b", 0.1742, 0.4663, 0.3296]], "relaxed_in": "r²SCAN", "starting_structure": "a calculated one from the Materials Project"}, "ground_state": {"method": "r²SCAN", "program": "dft", "energy_above_hull_meV_per_atom": 0, "magnetic_order": "none"}, "notes_on_the_results": {"notes": ["Strain coefficients, for a free crystal, as calculated but too unsure to count: d₁₅ = −0.4, d₂₂ = 0.5, d₃₁ = 0.7 and d₃₃ = −1.8 pC/N.", "The longitudinal e is largest in size along (x, y, z) = (0.00, 0.97, 0.24), at +0.05 C/m². Of that, −0.02 comes from the electrons with the atoms held, and +0.07 from the atoms' shifts, to which the vibration at 994 cm⁻¹ (74% O and 26% P, by kinetic energy) gives +0.12.", "A plate's most nearly longitudinal thickness vibration has a coupling k² of under 0.1%, however the plate is cut. A shear thickness vibration's k² is up to 0.1%, with the normal along (x, y, z) = (0.00, 0.68, 0.73). Its motion is along (x, y, z) = (0.00, −0.53, 0.85), with an e of 0.04 C/m² in size and a stiffness at zero field of 19.3 GPa. The static permittivity along that normal is 9.0.", "In a film that its substrate holds in the plane, the transverse coefficient e₃₁,f, which is the charge on its faces for a stretch in the plane, is up to 0.10 C/m² in size, with the film's normal along (x, y, z) = (0.00, −0.45, 0.89). With that normal, e₃₁,f is +0.10 C/m² for a stretch along (x, y, z) = (1.00, 0.00, 0.00), against +0.04 for one across that. Of the +0.10, +0.10 comes from the electrons with the atoms held, and 0.00 from the atoms' shifts. The harvesting figure e₃₁,f²/ε is up to 0.13 GPa, with the normal along (x, y, z) = (0.00, −0.44, 0.90), where the film's relative permittivity is 8.9.", "The strain coefficients d are too unsure to count one by one, since together they would change by more than a quarter with C₁₁, C₂₂, … C₆₆ each 1 GPa stiffer and the vibrations stiffer by their likely error. Most of that change comes from the vibrations, the lowest of which is at 46 cm⁻¹. The largest longitudinal d is less sensitive, and is 1.8 pC/N in size, with the field along c. A plate's largest voltage coefficient g is less sensitive, and is 22.7 mV m/N in size, with the field along c. The largest shear coefficient is less sensitive, and is 2.1 pC/N in size, with the field along (x, y, z) = (0.00, 0.65, 0.76). The hydrostatic coefficient, which is the polarisation that an equal pressure on all sides gives, is less sensitive, and is 0.4 pC/N in size. For a field along the polar axis, in whichever sense gives the larger result, the least of the three principal strain coefficients is −0.7 pC/N. That is no further from zero than its error of 0.8 pC/N, so its sign isn't settled.", "No total e here reaches 0.1 C/m², and two programs' values can differ by 0.02 C/m², so e and the figures that follow from it are rough."]}, "run_times": {"this_property": ["r²SCAN DFPT Γ-point phonons, permittivity and Born charges with their ground state (34 atoms, 25 k-points, further k-points of its own for the field's response): 81 s on 16 vCPUs (AMD EPYC).", "r²SCAN single point with Berry-phase polarisation, 5 runs (34 atoms, 3×3×3 k-mesh): 16 to 44 s each on 4 vCPUs, summing to 2.2 min.", "Together these used 30 vCPU-minutes."]}}